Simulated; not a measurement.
{"formula": "K4TiO4", "space_group": "P-1", "property": "band gap", "method": {"name": "HSE06, without phonons or spin–orbit coupling, but for the values that name the coupling", "program": "dft"}, "notes": ["Coordinates of k are in the reciprocal axes of the conventional cell."], "caution": "The crystal's structure or ground state is in some doubt; see the notes after the results.", "structure": {"cell": {"a": 6.372, "b": 6.436, "c": 9.471, "alpha": 72.39, "beta": 79.99, "gamma": 66.83}, "sites": [["K", "2i", 0.2198, 0.4632, 0.1217], ["K", "2i", 0.2479, 0.2679, 0.5329], ["K", "2i", 0.2488, 0.9202, 0.3403], ["K", "2i", 0.2782, 0.009, 0.9399], ["Ti", "2i", 0.271, 0.6561, 0.7473], ["O", "2i", 0.0462, 0.7887, 0.8769], ["O", "2i", 0.1224, 0.6688, 0.5945], ["O", "2i", 0.4453, 0.3564, 0.8433], ["O", "2i", 0.4522, 0.833, 0.69]], "relaxed_in": "r²SCAN", "starting_structure": "a calculated one from the Materials Project"}, "values": {"band_gap_eV": 4.71, "gap_type": "indirect", "valence_top_at": "zone-boundary point k = (0.5, 0.5, 0)", "conduction_bottom_at": "Γ", "least_direct_gap_eV": 4.76, "least_direct_gap_at": "Γ", "band_gap_with_spin_orbit_eV": 4.71}, "ground_state": {"method": "r²SCAN", "program": "dft", "energy_above_hull_meV_per_atom": 0, "band_gap_eV": 3.77, "magnetic_order": "none"}, "notes_on_the_results": {"notes": ["Spin–orbit coupling doesn't change the gap in r²SCAN on this structure, and so is taken not to change HSE06's.", "The remaining notes are on the crystal's structure and ground state.", "Learned potentials relaxed some other structures of this formula and put them higher, and DFT didn't calculate them, so one may still be lower."], "on_the_method": {"known_error": "In our tests on 35 oxides of early transition metals to which it gave over 4 eV, HSE06's gap was always wider than the measured one, mostly an edge of absorption, by 1.0 eV on average."}}, "run_times": {"this_property": ["HSE06 single point with band energies (18 atoms, 18 k-points, bands at 6 k-points): 20 s on 16 vCPUs (Intel Xeon).", "r²SCAN+SOC single point with band energies (18 atoms, 32 k-points, with a search for the band edges over many further k-points): 29 s on 16 vCPUs (Intel Xeon).", "Together these used 13 vCPU-minutes.", "Of these, the runs added for a study of the band edges with spin–orbit coupling (methods run: r²SCAN+SOC) used 7.7 vCPU-minutes.", "A calculation may also rest on runs that weren't added for it."]}}